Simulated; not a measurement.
{"film": "amorphous In–Ga–Zn oxide (In:Ga:Zn = 4:1:1)", "defect": "an oxygen vacancy", "method": "Plane-wave PAW DFT in VASP 6.6.1, with the potentials In_d, Ga_d_GW, Zn, O and H, at 450 eV, in a periodic amorphous cell of about 72 metal atoms, made self-consistent at the one k-point (¼, ¼, ¼). Each run begins with a rough one in PBEsol, which in a charged cell gives a BRMIX warning, as it starts from neutral atoms. Every run is a single point at a structure that r²SCAN relaxed in our DFT code, in a cell that a learned potential had quenched. A defect's structure is a minimum from a search about one site. It needn't be the lowest there, nor its charge the stable one. The cell has one defect for about 100 O, and a uniform background cancels any charge. Its O are matched to the perfect film's by the least movement, which also names any vacant site, and a distance from the defect is from the nearest of that site and its H. The O K edge is the absorption of X-rays by one O's 1s electron, in the dipole approximation, as the mean of three polarisations. The cell is made self-consistent, without spin, with a whole 1s electron or half of one taken from that O and from the cell, in the meta-GGA r²SCAN or LAK. With that density held, the empty levels are found at four special k-points. A line's energy is its level, plus the cost in total energy of the whole hole in the same functional, plus one constant for each method, which puts crystalline ZnO's highest peak at 537.6 eV, the median of seven published spectra, which span 1.1 eV. Lines are Gaussians, 1 eV wide at half height, and there are no vibrations or excitations of a second electron. Everything is for 528 to 548 eV. The edge is where the cross-section first reaches 0.25 Mb, the mean energy is weighted by it, and a peak is a maximum that stands out by 3% of the highest. An initial-state shift is the depth of r²SCAN's 1s level with no hole, less the mean in the perfect cell. For that, the levels of the half of the atoms that lie furthest from the defect are aligned with the perfect cell's. The O is the hydroxyl's, or at a vacancy the one within 4 Å whose level the vacancy changes most, up or down. It's compared with the O at the same site of the perfect film. A film's spectrum would be the mean over all its O. The initial-state shifts aren't corrected for the charged defect's periodic images or background. In, Ga and Zn count as bonded to O within 2.65, 2.35 and 2.5 Å, and to H within 2.45, 2.2 and 2.25, and H to O within 1.3.", "film's_making": "The film is modelled by 7 cubic, periodic and stoichiometric cells of 174 atoms, with no surface and no hydrogen of their own. A learned potential cooled each from a melt, at 10 K/ps from 1,900 to 700 K, at no pressure. 1 more of this film's cells was dropped for beginning to crystallise. r²SCAN relaxed the cells to zero pressure, though a cube keeps a shear stress of about 1 GPa, and aged them: it put a vacancy (neutral, and +2) or a proton at each O, or a hydride beside each metal atom, relaxed, undid that and relaxed again, and kept any form that was over 0.04 eV lower with no O–O or metal–metal bond. A wider search can still find lower ones. A sputtered or ALD film isn't made so, and its structure may differ.", "known_errors": "At three sites in r²SCAN with a whole hole, a 3×3×3 mesh in place of the four k-points changed the cross-section by 1% on average, and moved the edge and peaks by at most 0.1 eV, though a faint peak can come or go. No larger cell was tried, and no second code has repeated a spectrum.", "lab_check": "Six measured peaks of crystalline β-Ga₂O₃, In₂O₃ and Mg(OH)₂ were compared with our nearest ones. On the scale that we had fixed beforehand, from the highest peaks of ZnO and MgO, r²SCAN's with a whole hole were 1.0 eV off on average, or 30% of the peaks' spacing, which misses our bar of 15%. That matched different peaks of MgO, so after seeing the spectra we set the scale here on ZnO alone. On it the miss is 0.5 eV (15%) with a whole hole in either functional, which is no fresh test. Half a hole does as well on the oxides, but gives no separate first peak in the hydroxide. The heights weren't checked, and we found no measured spectrum of a film like these or of a defect.", "series": "O K edges: oxygen vacancies in amorphous In–Ga–Zn oxide (In:Ga:Zn = 4:1:1)", "cell": {"name": "cell 4, site 160", "atoms_with_no_defect": "In48 Ga12 Zn12 O102", "side_Å": 13.05, "film's_density_g/cm³": 6.37}, "charge": "+2", "metals_about_the_vacant_site_in_the_perfect_film": "In3Ga", "atoms_within_4_Å_of_the_defect_or_described_below,_by_their_numbers_in_this_cell,_xyz_in_Å": "the vacant site: 0.00 0.00 0.00; In 41: -1.46 1.64 -0.36; In 6: -0.14 -1.07 -2.11; O 152: -1.89 0.45 1.46; O 161: -0.78 0.88 -2.30; O 114: 2.58 0.16 -0.05; Ga 57: -0.74 -0.67 2.40; O 101: 0.30 2.64 0.48; In 26: 1.92 1.51 1.40; O 90: -0.57 -2.32 1.64; O 135: 0.68 0.49 2.86; O 140: -0.56 -2.90 -1.27; O 109: -3.12 0.33 -1.08; O 150: 1.83 -1.22 -2.57; O 123: 1.96 -3.00 0.07; In 34: 3.17 -1.75 -1.00", "O": "atom 161", "is": "the most changed O within 4 Å", "neighbours_(and_how_many_O_each_metal_has)": "In at 2.06 Å (4 O), Ga at 2.14 Å (5 O), In at 2.19 Å (5 O), Zn at 2.28 Å (5 O)", "from_the_defect_Å": 2.59, "in_the_perfect_film": "Ga at 1.97 Å (5 O), Zn at 2.12 Å (5 O), In at 2.19 Å (5 O), In at 2.23 Å (6 O)", "moved_from_there_Å": 0.23, "initial-state_shift_in_r²SCAN_eV": 0.96, "of_which_the_change_from_the_perfect_film_eV": 0.79, "absorption_in_the_perfect_film": {"cross-section_in_Mb_at_every_0.5_eV_from_528_eV": {"r²SCAN, whole hole": "0.00 0.00 0.00 0.00 0.00 0.02 0.07 0.21 0.43 0.64 0.71 0.65 0.72 0.81 0.78 0.82 0.89 0.79 0.67 0.68 0.72 0.84 0.87 0.78 0.73 0.63 0.53 0.48 0.42 0.38 0.36 0.35 0.38 0.39 0.39 0.35 0.29 0.25 0.26 0.27 0.27", "r²SCAN, half a hole": "0.00 0.00 0.00 0.00 0.02 0.05 0.13 0.27 0.48 0.67 0.65 0.62 0.71 0.80 0.88 0.96 0.93 0.81 0.76 0.78 0.90 1.02 1.02 1.00 0.92 0.82 0.75 0.66 0.57 0.50 0.45 0.45 0.49 0.50 0.46 0.38 0.32 0.31 0.31 0.31 0.32", "LAK, whole hole": "0.00 0.00 0.00 0.00 0.00 0.03 0.09 0.23 0.45 0.63 0.68 0.64 0.73 0.80 0.78 0.83 0.85 0.71 0.62 0.65 0.70 0.82 0.83 0.73 0.68 0.60 0.52 0.47 0.42 0.38 0.36 0.36 0.37 0.39 0.38 0.33 0.27 0.24 0.25 0.26 0.26"}, "peaks_in_eV_(and_Mb)": {"r²SCAN, whole hole": "532.9 (0.71), 534.5 (0.81), 536.0 (0.89), 538.8 (0.88), 544.7 (0.39)", "r²SCAN, half a hole": "532.7 (0.69), 535.6 (0.97), 538.6 (1.03), 544.4 (0.50)", "LAK, whole hole": "532.9 (0.68), 535.8 (0.86), 538.8 (0.85), 544.6 (0.39)"}, "edge_eV": {"r²SCAN, whole hole": 531.61, "r²SCAN, half a hole": 531.43, "LAK, whole hole": 531.54}, "mean_energy_eV": {"r²SCAN, whole hole": 538.43, "r²SCAN, half a hole": 538.68, "LAK, whole hole": 538.4}}, "absorption_with_the_defect": {"cross-section_in_Mb_at_every_0.5_eV_from_528_eV": {"r²SCAN, whole hole": "0.00 0.00 0.00 0.01 0.13 0.39 0.40 0.37 0.55 0.66 0.68 0.70 0.71 0.72 0.67 0.66 0.70 0.73 0.69 0.64 0.64 0.63 0.64 0.68 0.67 0.61 0.47 0.37 0.33 0.30 0.28 0.27 0.28 0.31 0.34 0.38 0.43 0.42 0.36 0.32 0.33", "r²SCAN, half a hole": "0.00 0.00 0.00 0.02 0.16 0.39 0.51 0.61 0.68 0.70 0.70 0.70 0.82 0.83 0.78 0.83 0.84 0.79 0.75 0.77 0.79 0.79 0.84 0.89 0.87 0.74 0.58 0.48 0.42 0.37 0.32 0.32 0.34 0.36 0.40 0.48 0.49 0.43 0.38 0.37 0.36", "LAK, whole hole": "0.00 0.00 0.00 0.04 0.24 0.44 0.31 0.35 0.56 0.64 0.67 0.69 0.68 0.67 0.64 0.65 0.70 0.74 0.67 0.60 0.61 0.62 0.63 0.64 0.62 0.56 0.45 0.36 0.32 0.30 0.28 0.27 0.28 0.32 0.35 0.39 0.43 0.40 0.34 0.31 0.32"}, "peaks_in_eV_(and_Mb)": {"r²SCAN, whole hole": "530.7 (0.44), 534.3 (0.72), 536.5 (0.73), 539.6 (0.68), 546.1 (0.44)", "r²SCAN, half a hole": "534.3 (0.85), 535.8 (0.85), 539.7 (0.89), 545.8 (0.50)", "LAK, whole hole": "530.5 (0.44), 533.4 (0.69), 536.4 (0.74), 539.4 (0.64), 546.1 (0.43)"}, "edge_eV": {"r²SCAN, whole hole": 530.23, "r²SCAN, half a hole": 530.2, "LAK, whole hole": 530.02}, "mean_energy_eV": {"r²SCAN, whole hole": 538.1, "r²SCAN, half a hole": 538.11, "LAK, whole hole": 538.05}}, "change_from_the_perfect_film_eV": {"edge": {"r²SCAN, whole hole": -1.38, "r²SCAN, half a hole": -1.23, "LAK, whole hole": -1.53}, "mean energy": {"r²SCAN, whole hole": -0.33, "r²SCAN, half a hole": -0.56, "LAK, whole hole": -0.35}}, "run_times": ["r²SCAN ground state, with core levels and field gradients, in VASP, 2 runs (173 to 174 atoms): 746 to 749 s each on 16 vCPUs (AMD EPYC).", "r²SCAN single point with a core hole, and its absorption at that density, in VASP, 2 runs (173 to 174 atoms): 1,915 to 2,764 s each on 16 vCPUs (AMD EPYC, Intel Xeon).", "r²SCAN single point with half a core hole, and its absorption at that density, in VASP, 2 runs (173 to 174 atoms): 2,804 to 3,190 s each on 16 vCPUs (AMD EPYC, Intel Xeon).", "LAK single point with a core hole, and its absorption at that density, in VASP, 2 runs (173 to 174 atoms): 2,123 to 3,001 s each on 16 vCPUs (AMD EPYC, Intel Xeon).", "LAK ground state, with core levels and field gradients, in VASP, 2 runs (173 to 174 atoms): 736 to 1,208 s each on 16 vCPUs (AMD EPYC, Intel Xeon)."]}